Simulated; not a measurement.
{"formula": "BaMgAgSb2", "space_group": "I-4m2", "property": "plasma frequency and Fermi velocity", "method": {"name": "r²SCAN+rVV10", "program": "The DFT code and BoltzTraP2 26.3.1", "known_error": "In our tests on 28 metals, its plasma frequencies missed the measured ones by 13% in the median and were mostly too high, most of all in the magnets Fe and FeSn, at 1.7 and 2.6 times the measured."}, "notes": ["BoltzTraP2 interpolated the bands from 338 irreducible k-points. The sums over the Fermi surface are at 300 K, without spin–orbit coupling. The plasma frequency is Drude's, unscreened. All electrons are taken to have one mean free path λ, which isn't calculated. Correlations that make electrons heavier are left out."], "structure": {"cell": {"a": 4.61, "c": 13.35}, "sites": [["Ba", "2a", 0, 0, 0], ["Mg", "2c", 0, 0.5, 0.25], ["Ag", "2d", 0, 0.5, 0.75], ["Sb", "4e", 0, 0, 0.3762]], "relaxed_in": "r²SCAN+rVV10", "starting_structure": "a calculated one from the Alexandria database"}, "values": {"plasma_frequency_eV": 3.29, "rms_fermi_velocity_1e5_m_per_s": 5.67, "resistivity_times_mean_free_path_1e-16_ohm_m2": 27.8, "lowest_plasma_frequency_eV": 2.54, "highest_plasma_frequency_eV": 4.42, "resistivity_times_mean_free_path_along_best_axis_1e-16_ohm_m2": 16.8, "resistivity_times_mean_free_path_along_worst_axis_1e-16_ohm_m2": 41.3}, "ground_state": {"method": "r²SCAN+rVV10", "program": "dft", "energy_above_hull_meV_per_atom": 73, "magnetic_order": "none"}, "notes_on_the_results": {"notes": ["The plasma frequency is 2.54 eV in the ab plane and 4.42 along c, with a root mean square of 3.29. On their own k-mesh, these sums have 0.37 states per eV and atom at the Fermi level.", "The resistivity times λ is 41.3 × 10⁻¹⁶ Ω m² in the ab plane and 16.8 along c, with a harmonic mean of 27.8."]}, "run_times": {"this_property": ["r²SCAN+rVV10 single point with band energies, 2 runs (5 atoms, 288 k-points): 17 s (bands at 60 k-points) and 18 s (bands at 153 k-points) on 4 vCPUs (AMD EPYC).", "r²SCAN+rVV10 single point with band energies, 3 runs (5 atoms, 288 k-points): from 9 s to 10 s (both of those: bands at 320 k-points) on 16 vCPUs (AMD EPYC), summing to 29 s.", "BoltzTraP2, band interpolation and Boltzmann transport, 3 runs (5 atoms, 3 bands): from 5 s (60 irreducible k-points) to 6 s (338 irreducible k-points) on 4 vCPUs (Intel Xeon), summing to 17 s.", "Together these used 11 vCPU-minutes."]}}